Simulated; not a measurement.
{"formula": "Lu2Ru3Si5", "space_group": "P4/mnc", "property": "orbital make-up of the electronic states", "method": {"name": "r²SCAN, with Löwdin's projections of the states", "program": "our DFT code", "known_error": "In our tests on 61 crystals, our DFT code and VASP agreed within 0.05 eV on a centre and 1 point on a share nine times in ten, but another choice of orbitals often changes a share by 10 to 60% of itself, and typically moves a centre by 0.1 eV, or by 0.3 for an early metal's d and 0.7 for a metal's p."}, "notes": ["Our DFT code projects the states on free atoms' orbitals, made orthogonal by Löwdin's method, and our own script averages over energy, so counts and shares are approximate.", "A shell's centre is the mean energy of the middle 80% of its filled states, over all its element's atoms, and its marks are the means around their 10% and 90% points. Its count includes its share of the bonds, so a formally empty shell has one too.", "Energies are from the Fermi level, and states are counted down to −12 eV, or −17 for Lu 5d and Si 3p. A shell may have gaps between its marks, so its centre is a mean and needn't be a level. Weight in a distant band can pull a mark far out, and the centre too.", "Densities of states are of both spins, and are converged to about 5%, except beside narrow peaks and in dips. Those at the Fermi level are averaged over about 0.1 eV, so beside a steep edge they take in its tail.", "The rest of the states lies in shells that aren't named, such as most elements' outer s, or in no orbital, as between the atoms. Most metals' empty p shells aren't projected on, so their neighbours' counts and shares take in part of that weight.", "The d shell of Lu is wide enough to take in part of the neighbours' states, so its weight in the filled states and at the Fermi level can be too high.", "r²SCAN puts Lu's filled 4f levels too high, so their centre is too shallow.", "These states are calculated without spin–orbit coupling, which would split Lu 4f."], "caution": "The crystal's structure or ground state is in some doubt; see the notes after the results.", "structure": {"cell": {"a": 10.617, "c": 5.514}, "sites": [["Lu", "8h", 0.072, 0.2366, 0], ["Ru", "4d", 0, 0.5, 0.25], ["Ru", "8h", 0.3561, 0.6251, 0], ["Si", "4e", 0, 0, 0.2439], ["Si", "8g", 0.1739, 0.6739, 0.25], ["Si", "8h", 0.1805, 0.4745, 0]], "relaxed_in": "r²SCAN", "starting_structure": "a measured one from the Crystallography Open Database"}, "values": {"filled_shells": {"Lu 5d": {"electrons_per_atom": 2.4, "centre_eV": -3.23, "lower_mark_eV": -8.6, "upper_mark_eV": -0.6}, "Lu 4f": {"electrons_per_atom": 14.0, "centre_eV": -4.9, "lower_mark_eV": -5.0, "upper_mark_eV": -4.8}, "Ru 4d": {"electrons_per_atom": 7.5, "centre_eV": -3.03, "lower_mark_eV": -6.0, "upper_mark_eV": -1.0}, "Si 3p": {"electrons_per_atom": 2.7, "centre_eV": -4.16, "lower_mark_eV": -8.1, "upper_mark_eV": -1.2}}, "states_at_the_fermi_level_per_eV_per_atom": 0.22, "mean_states_per_eV_per_atom_in_ranges_from_the_fermi_level": {"−1.5 to 0 eV": 0.48, "−0.3 to 0 eV": 0.34, "0 to 0.3 eV": 0.26, "0 to 1.5 eV": 0.31}, "shares_at_the_fermi_level_percent": {"Ru 4d": 41, "Si 3p": 28, "Lu 5d": 23, "the rest": 8}, "states_at_the_fermi_level_per_eV_per_atom_of_its_element": {"Lu 5d": 0.26, "Lu 4f": 0.002, "Ru 4d": 0.3, "Si 3p": 0.12}}, "ground_state": {"method": "r²SCAN", "program": "our DFT code", "energy_above_hull_meV_per_atom": 0, "magnetic_order": "none"}, "notes_on_the_results": {"notes": ["Within 1.5 eV of the Fermi level the density of states, per eV and atom and averaged over about 0.1 eV, is highest (1.04) at the lower end of that range. Within 1.5 eV of the Fermi level it is lowest (0.22) at +0.05 eV.", "The remaining notes are on the crystal's structure and ground state.", "Learned potentials relaxed some other structures of this formula and put them higher, and DFT didn't calculate them, so one may still be lower."]}, "run_times": {"this_property": ["Our DFT code, r²SCAN single point with density of states (40 atoms, 112 k-points, 588-point k-mesh for the density of states): 1.9 min on 16 vCPUs (AMD EPYC)."]}}